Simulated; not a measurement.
{"formula": "Ag2GaAlO4", "space_group": "P-3m1", "property": "core-level shift in X-ray photoemission", "of": {"line": "O 1s", "reference": "IrO₂, in space group 136"}, "method": {"name": "r²SCAN without spin–orbit coupling, with a core electron taken out of one atom in a supercell of 72 atoms, and the valence electrons relaxed (ΔSCF). Our own script subtracts the reference crystal's result", "program": "VASP 6.6.1, with our DFT code and pydefect 0.10.1 for a charged supercell's images", "known_error": "In our tests on 16 lines of oxides with a gap, 11 shifts were 0.4 to 1.5 eV above the measured ones, by 1.1 on average, and the others, which were Ti's and those of the narrow-gap Bi₂O₂Se, were up to 0.8 below them."}, "notes": ["The hole leaves the supercell charged. The screening part includes a correction of +0.37 eV for its periodic images, with the electrons' permittivity of 5.1 to 5.6 that our DFT code gives in r²SCAN.", "Counted from the valence band's top, as the known error's measurements of such crystals are too, a shift tells as much of that top as of the atom's charge. Counted from the Fermi level, as most spectra are, the line would lie higher by up to that top's real distance from the conduction band. The top is r²SCAN's, whose error differs between kinds of state, so a small shift between two crystals with unlike tops may be the functional's.", "The sites of O are numbered as the structure lists them, and a value without a site is the mean over its atoms.", "A positive shift is a higher binding energy than the reference's. The initial-state part is from the level's depth in the ground state, and the screening part is positive where the hole is screened less well than in the reference. Satellites, vibrations and surfaces are left out.", "The level's depth is from the crystal's own cell, and the screening part from two runs of the supercell with the same settings, with the hole and without. There the hole's atom is a species of its own, and the others may have softer PAW files.", "The reference was calculated at its measured structure.", "The remaining notes are on the crystal's structure and ground state.", "r²SCAN puts Cu's and Ag's filled d levels too high, so such a compound's gap is typically 0.8 to 1.5 eV too narrow, and can close."], "values": {"binding_energy_from_the_valence_band_top_eV": 529.23, "binding_energy_shift_eV": -0.77, "initial_state_part_eV": -2.26, "screening_part_eV": 1.49, "binding_energy_from_the_valence_band_top_by_site_eV": {"O1": 529.16, "O2": 529.31}, "binding_energy_shift_by_site_eV": {"O1": -0.84, "O2": -0.69}, "initial_state_part_by_site_eV": {"O1": -2.12, "O2": -2.39}, "screening_part_by_site_eV": {"O1": 1.28, "O2": 1.7}, "counted_from": "the valence band's top", "reference_counted_from": "the Fermi level"}, "structure": {"cell": {"a": 2.931, "c": 12.349}, "sites": [["Ag", "2d", "1/3", "2/3", 0.253], ["Ga", "1a", 0, 0, 0], ["Al", "1b", 0, 0, 0.5], ["O", "2d", "1/3", "2/3", 0.0827], ["O", "2d", "1/3", "2/3", 0.4238]], "relaxed_in": "r²SCAN", "starting_structure": "a calculated one from the Open Quantum Materials Database"}, "ground_state": {"method": "r²SCAN", "program": "our DFT code", "energy_above_hull_meV_per_atom": 8, "magnetic_order": "none"}, "run_times": {"this_property": ["Our DFT code, r²SCAN DFPT permittivity and Born charges with their ground state (8 atoms, 225 k-points, 225-point k-mesh for the density and further k-points of its own for the field's response): 5 s on 16 vCPUs (AMD EPYC).", "pydefect, image-charge correction: 2 s on 4 vCPUs (Intel Xeon).", "Its runs, timed or not, include those on its reference."]}}